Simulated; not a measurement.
{"formula": "Y5Mo2O12", "space_group": "C2/m", "property": "electric field gradients and quadrupole couplings", "method": {"name": "r²SCAN+U (U = 2.7 eV on Mo)", "program": "dft", "known_error": "In our tests on 74 crystals, none a known magnet or with a U, 83 quadrupole couplings lay typically 10% from the measured ones, but small ones can be far off, and in four salts with nearly degenerate d orbitals Fe's Mössbauer splittings were mostly 1.6 to 3 times too large."}, "notes": ["The gradients are for atoms at rest. Vzz is the tensor's principal value of largest size. A coupling is the size of eQVzz/h, for the isotope's tabulated quadrupole moment Q (Stone, IAEA, INDC(NDS)-0833, 2021). A site's number counts its element's sites in the structure's order.", "The gradients are those of the magnetic state, whose order, uneven filling of the orbitals or slight distortion can give a site a gradient or an asymmetry that the structure's symmetry forbids. Where it makes a site's atoms differ, the largest is given. An NQR line leaves out the hyperfine field of that order, which would split it.", "The remaining notes are on the crystal's structure and ground state.", "r²SCAN+U can choose the wrong magnetic order, or give one to a crystal that really has none."], "caution": "Some of these results are doubtful; see the notes after them.", "structure": {"cell": {"a": 12.273, "b": 5.713, "c": 7.51, "beta": 108.03}, "sites": [["Y", "2a", 0, 0, 0], ["Y", "4i", 0.3056, 0, 0.1397], ["Y", "4i", 0.3148, 0, 0.6776], ["Mo", "4h", 0, 0.2171, 0.5], ["O", "4i", 0.0004, 0, 0.2953], ["O", "4i", 0.4993, 0, 0.3188], ["O", "8j", 0.1549, 0.2521, 0.0752], ["O", "8j", 0.1632, 0.2552, 0.5823]], "relaxed_in": "r²SCAN+U (U = 2.7 eV on Mo)", "starting_structure": "a measured one from the Crystallography Open Database"}, "values": {"sites": {"Y1": {"Vzz_1e21_V_per_m2": 8.47, "asymmetry": 0.35}, "Y2": {"Vzz_1e21_V_per_m2": -3.59, "asymmetry": 0.44}, "Y3": {"Vzz_1e21_V_per_m2": -3.19, "asymmetry": 0.51}, "Mo": {"Vzz_1e21_V_per_m2": 8.12, "asymmetry": 0.29, "isotope": "95Mo", "quadrupole_coupling_size_MHz": 4.32, "highest_NQR_line_MHz": 1.28}, "O1": {"Vzz_1e21_V_per_m2": 4.01, "asymmetry": 0.94, "Vzz_axis": "along b", "isotope": "17O", "quadrupole_coupling_size_MHz": 2.48, "highest_NQR_line_MHz": 0.663}, "O2": {"Vzz_1e21_V_per_m2": 3.1, "asymmetry": 0.48, "Vzz_axis": "along b", "isotope": "17O", "quadrupole_coupling_size_MHz": 1.92, "highest_NQR_line_MHz": 0.553}, "O3": {"Vzz_1e21_V_per_m2": -1.14, "asymmetry": 0.29, "Vzz_axis": "at 29° to its shortest bond (to Y)", "isotope": "17O", "quadrupole_coupling_size_MHz": 0.707, "highest_NQR_line_MHz": 0.209}, "O4": {"Vzz_1e21_V_per_m2": -2.41, "asymmetry": 0.63, "Vzz_axis": "at 74° to its shortest bond (to Mo)", "isotope": "17O", "quadrupole_coupling_size_MHz": 1.49, "highest_NQR_line_MHz": 0.42}}}, "ground_state": {"method": "r²SCAN+U", "program": "dft", "energy_above_hull_meV_per_atom": 0, "magnetic_order": "ferromagnetic", "kind_of_order_is_decided_in_this_method": false}, "notes_on_the_results": {"notes": ["By Löwdin's projections, O1's p orbital along the axis of Vzz holds 1.57 electrons, and the two across it 1.67 each on average; O2's p orbital along the axis of Vzz holds 1.63 electrons, and the two across it 1.69 each on average; O4's p orbital along the axis of Vzz holds 1.70 electrons, and the two across it 1.63 each on average. These counts move charge from anions to cations, so they compare only between sites with like neighbours, and to about 0.03 electron. So small an imbalance says little about the gradient.", "Where the asymmetry is near 1, Vzz's sign and axis say little.", "The remaining notes are on the crystal's structure and ground state.", "The magnetic order is undecided, since the lowest states are too close to rank with confidence.", "The gap depends on the order: in r²SCAN+U and on the same k-points, another state, with opposed spins and no net moment, has a gap that is 0.05 eV wider.", "Where a spin is spread over several atoms, as here, the gap in r²SCAN+U was mostly from a tenth to nearly all of HSE06's in our tests."]}, "run_times": {"this_property": ["r²SCAN+U single point with electric field gradients (19 atoms, 200 k-points, spin-polarised): 44 s on 16 vCPUs (Intel Xeon).", "r²SCAN+U single point (19 atoms, 200 k-points, spin-polarised): 53 s on 16 vCPUs (AMD EPYC).", "Together these used 26 vCPU-minutes."]}}